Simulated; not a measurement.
{"formula": "ZnPtPuO6", "space_group": "P-31c", "property": "band gap", "method": {"name": "HSE06, without phonons or spin–orbit coupling", "program": "dft", "known_error": "We have no test on such magnets, and in our tests on four magnetic dioxides of actinides HSE06 missed the measured gap by 0.3 eV on average."}, "notes": ["HSE06's band edges were sought on its k-mesh, at points where the ground state's bands lie at or near their edges, and where its own levels pointed to a narrower gap. So a place that symmetry doesn't fix is usually taken from those bands, and is only rough.", "Spin–orbit coupling, which is left out, splits a partly filled f shell, and may change this gap markedly.", "Coordinates of k are in the reciprocal axes of the conventional cell.", "The remaining notes are on the crystal's structure and ground state.", "A partly filled 5f shell has several states in r²SCAN, and a calculation can end in one that is up to 0.1 eV per atom above the lowest, with another gap and another ranking of the magnetic orders.", "r²SCAN puts the filled 5f levels of plutonium too high and the empty ones too low, so the real gap may be much wider than r²SCAN's, as it was by 1.5 to 2 eV in our tests of three dioxides.", "r²SCAN can choose the wrong magnetic order, or give one to a crystal that really has none."], "caution": "Some of these results are doubtful; see the notes after them.", "structure": {"cell": {"a": 5.208, "c": 9.086}, "sites": [["Zn", "2b", 0, 0, 0], ["Pt", "2c", "1/3", "2/3", 0.25], ["Pu", "2d", "2/3", "1/3", 0.25], ["O", "12i", 0.0107, 0.3442, 0.1284]], "relaxed_in": "r²SCAN", "starting_structure": "a calculated one from the Alexandria database"}, "values": {"band_gap_eV": 2.12, "gap_type": "indirect", "valence_top_at": "near k = (0.33, 0.33, 0.35)", "conduction_bottom_at": "near k = (0.5, 0, 0.33)", "least_direct_gap_eV": 2.26, "least_direct_gap_at": "near k = (0.33, 0.33, 0.35)", "band_gap_with_spin_orbit_eV": null}, "ground_state": {"method": "r²SCAN", "program": "dft", "energy_above_hull_meV_per_atom": 117, "band_gap_eV": 0.84, "band_gap_with_spin_orbit_eV": 0.62, "magnetic_order": "antiferromagnetic"}, "notes_on_the_results": {"notes": ["HSE06's state is the lower of two that were found with the d or f orbitals filled differently, by 72 meV per atom.", "HSE06 with spin–orbit coupling isn't set up here for magnets. The change that the coupling makes in r²SCAN would leave a gap of 1.90 eV, but what it does to this partly filled shell there needn't hold in HSE06.", "The remaining notes are on the crystal's structure and ground state.", "The ground state's moments on plutonium are the spins alone, without the orbital moments that spin–orbit coupling brings. The real moments on plutonium, and their order, may be quite different, or they may vanish.", "A run with spin–orbit coupling can settle in several states, so it was started both afresh and from the saved density of a run without the coupling. The start from the density gives the values with the coupling, since it ended 92 meV per Pu atom below the fresh start, which had a gap of 0.17 eV. A further start, from very small moments on Pu, ended no lower. These starts can't rule out a still lower state. Each run that read the density was on the DFT code, and its time includes a repeat of the run that saved it."]}, "run_times": {"this_property": ["HSE06 single point with band energies, 2 runs (18 atoms, 48 k-points, bands at 3 k-points, spin-polarised): 1.8 to 17 min each on 16 vCPUs.", "PBEsol+U single point, 6 runs (18 atoms, 18 k-points, spin-polarised): 24 s to 4.2 min each on 4 vCPUs (Intel Xeon), summing to 11 min.", "PBEsol+U search for the lowest filling of the orbitals (18 atoms, 18 k-points, spin-polarised, light settings): 4.2 min on 4 vCPUs (Intel Xeon).", "PBEsol+U single point, with its SCF unconverged (18 atoms, 18 k-points, spin-polarised): 2.9 min on 4 vCPUs (Intel Xeon).", "Together these used 6.3 vCPU-hours."]}}